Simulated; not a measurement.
{"formula": "K2InGaBr4", "space_group": "P2/m", "property": "refractive index and optical absorption", "method": {"name": "r²SCAN+rVV10 by independent particles, moved to HSE06's gap, without excitons, local fields, phonons or spin–orbit coupling", "program": "dft", "known_error": "In our tests on 54 crystals with direct gaps over 1.2 eV, it missed the refractive index measured below the gap by 3% on average, while Abbe numbers were about a quarter too high, and absorption near the edge was often only half the measured."}, "notes": ["The onsets share the error of HSE06's gap. In our tests on 31 oxides and halides of Zn, Cd, Ga, In, Ge, Sn or Sb, HSE06's gap was nearly always narrower than the measured one, by 0.55 eV on average.", "Coordinates of k are in the reciprocal axes of the conventional cell.", "The remaining notes are on the crystal's structure and ground state.", "The gap of a halide in r²SCAN+rVV10 is typically 25 to 35% too narrow, by our tests."], "values": {"refractive_index_at_long_wavelengths": 1.94, "electronic_permittivity": 3.78, "refractive_index_at_589_nm": 2.02, "birefringence_at_long_wavelengths": 0.001, "birefringence_at_589_nm": 0.002, "abbe_number": 16, "onset_of_direct_absorption_at_1_per_μm_eV": 3.6, "onset_above_band_gap_eV": 0.29, "onset_of_direct_absorption_at_10_per_μm_eV": 4.12, "direct_absorption_at_589_nm_per_μm": 0, "efficiency_of_an_ideal_solar_cell_0.5_μm_thick_by_direct_absorption_percent": 1.1}, "structure": {"cell": {"a": 7.939, "b": 4.575, "c": 7.953, "beta": 109.35}, "sites": [["K", "1a", 0, 0, 0], ["K", "1f", 0, 0.5, 0.5], ["In", "1e", 0.5, 0.5, 0], ["Ga", "1g", 0.5, 0, 0.5], ["Br", "2m", 0.2498, 0, 0.7418], ["Br", "2n", 0.2554, 0.5, 0.2594]], "relaxed_in": "r²SCAN+rVV10", "starting_structure": "a calculated one from the Alexandria database"}, "ground_state": {"method": "r²SCAN+rVV10", "program": "dft", "energy_above_hull_meV_per_atom": 103, "magnetic_order": "none"}, "notes_on_the_results": {"notes": ["Every transition is moved up by 0.52 eV, which makes the least direct gap 3.35 eV, as in HSE06. The band gap in HSE06 is 3.31 eV, and without phonons nothing is absorbed between the two.", "The transition across r²SCAN+rVV10's least direct gap, at the zone-boundary point k = (0.5, 0, 0), is weak: its Kane energy 2|p|²/m is 0.71 eV, as a mean over polarisations. The first transition at that point whose mean Kane energy is 1 eV or more lies 1.66 eV higher.", "Some polarisation reaches 1 per μm at 3.39 eV, and at 3.99 eV all of them do, a spread of 0.60 eV. The first polarisation lies perpendicular to the bc plane and the last nearly perpendicular to the ab plane, 75° apart.", "Up to 10 eV, the mean ε₂, smoothed by 0.1 eV, has peaks of 8.2 at 5.9 eV and 6.3 at 7.3 eV."]}, "run_times": {"this_property": ["HSE06 single point with band energies (8 atoms, 45 k-points, bands at 10 k-points): 14 s on 16 vCPUs (Intel Xeon).", "r²SCAN+rVV10 single point with independent-particle optics (8 atoms, 54 k-points, 84 bands, k·p interpolation between the k-points): 43 s on 4 vCPUs (Intel Xeon).", "r²SCAN+rVV10 single point with independent-particle optics (8 atoms, 54 k-points, 1 k-point for the optics, 20 empty bands): 26 s on 4 vCPUs (Intel Xeon).", "Together these used 8.3 vCPU-minutes."]}}